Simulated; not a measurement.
{"formula": "Ce6Si4S17", "space_group": "P-1", "property": "a calculation that gave no result", "of": "relaxed structure and ground state", "method": {"name": "HSE06", "program": "dft", "in_general": "The crystal is relaxed with density functional theory in a plane-wave PAW code, using HSE06, a hybrid functional with a quarter of exact exchange at short range, with spin. DFT starts from a learned potential's guess (PET-MAD or PET-OMat) where that lies near the starting structure, and from the starting structure too where the guess goes far. A few collinear magnetic orders are tried wherever a moment survives, and the relaxation keeps the starting symmetry unless such an order lowers it. All this is at 0 K, for perfectly ordered crystals, without zero-point energy, spin–orbit coupling, a Hubbard U or long-range dispersion forces. Here r²SCAN relaxes each crystal first and searches its magnetic orders. HSE06 then relaxes it again on a coarser k-mesh, and its energy is corrected to the usual mesh by the change that r²SCAN shows between the two. That leaves an error of about 2 meV per atom in an insulator, and up to 20 in a metal. Where both functionals give a crystal no moments and a gap of over 0.15 eV, and r²SCAN shows that the coarser mesh displaces its structure, that is corrected in the same way."}, "notes": ["Its times may leave out other runs that it had begun."], "structure": {"relaxed_in": null, "starting_structure": "a measured one from the Crystallography Open Database", "before_relaxation": {"space_group": "P-1", "cell": {"a": 8.958, "b": 10.002, "c": 14.265, "alpha": 82.19, "beta": 86.89, "gamma": 89.51}, "sites": [["Ce", "2i", 0.0225, 0.2687, 0.4591], ["Ce", "2i", 0.0816, 0.5789, 0.1666], ["Ce", "2i", 0.1061, 0.8846, 0.8183], ["Ce", "2i", 0.3303, 0.9135, 0.3421], ["Ce", "2i", 0.372, 0.569, 0.6733], ["Ce", "2i", 0.4467, 0.2395, 0.0006], ["Si", "2i", 0.2311, 0.9382, 0.0987], ["Si", "2i", 0.25, 0, 0.5846], ["Si", "2i", 0.2513, 0.559, 0.9227], ["Si", "2i", 0.2735, 0.5567, 0.3949], ["S", "2i", 0.0097, 0.8719, 0.1133], ["S", "2i", 0.0137, 0.9964, 0.6229], ["S", "2i", 0.0422, 0.6473, 0.9524], ["S", "2i", 0.0718, 0.6453, 0.721], ["S", "2i", 0.1059, 0.7, 0.346], ["S", "2i", 0.1841, 0.4821, 0.5327], ["S", "2i", 0.2477, 0.1134, 0.1681], ["S", "2i", 0.2585, 0.3851, 0.8502], ["S", "2i", 0.2946, 0.8095, 0.5402], ["S", "2i", 0.2972, 0.4107, 0.3047], ["S", "2i", 0.3117, 0.1351, 0.4627], ["S", "2i", 0.3215, 0.9808, 0.9572], ["S", "2i", 0.3407, 0.5015, 0.0567], ["S", "2i", 0.3555, 0.0297, 0.7074], ["S", "2i", 0.3674, 0.7844, 0.1666], ["S", "2i", 0.3855, 0.7114, 0.8395], ["S", "2i", 0.4818, 0.652, 0.3981]]}}, "notes_on_the_results": {"notes": ["The electrons did not reach self-consistency."]}, "run_times": {"this_calculation": ["The learned potential PET-MAD, first guess at the structure, which DFT may not use (54 atoms): 14 s on 4 vCPUs (Intel Xeon).", "r²SCAN single point, 92 runs (54 atoms): from 20 min to 2.4 h (both of those: 12 k-points, spin-polarised, light settings) on 16 vCPUs, summing to 73 h.", "r²SCAN single point, 4 runs (54 atoms, 32 k-points, spin-polarised): 44 min to 2.2 h each on 32 vCPUs, summing to 4.6 h.", "r²SCAN relaxation, with its SCF unconverged (54 atoms, 18 k-points, spin-polarised): 8.0 min on 16 vCPUs (AMD EPYC).", "r²SCAN relaxation (54 atoms, 18 k-points, spin-polarised, 9 steps): 2.2 h on 32 vCPUs (Intel Xeon).", "r²SCAN single point, with its SCF unconverged, 9 runs (54 atoms): from 7.1 min (12 k-points, spin-polarised, light settings) to 63 min (12 k-points, light settings) on 16 vCPUs, summing to 3.8 h.", "HSE06 single point, with its SCF unconverged, 6 runs (54 atoms, 4 k-points, spin-polarised): 3.2 to 20 min each on 32 vCPUs, summing to 56 min.", "PBEsol+U single point, with its SCF unconverged, 5 runs (54 atoms, 4 k-points, spin-polarised): 8.3 to 49 min each on 16 vCPUs, summing to 2.4 h.", "PBEsol+U single point, 2 runs (54 atoms, 4 k-points, spin-polarised): 97 s to 41 min each on 16 vCPUs (Intel Xeon).", "PBEsol+U search for the lowest filling of the orbitals (54 atoms, 4 k-points, spin-polarised, light settings): 27 min on 16 vCPUs (Intel Xeon).", "HSE06 single point (54 atoms, 4 k-points, spin-polarised): 2.0 h on 32 vCPUs (AMD EPYC).", "Together these used 1598 vCPU-hours."]}}